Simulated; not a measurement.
{"formula": "ZnIn2SnO6", "space_group": "R3", "property": "infrared spectrum", "method": {"name": "r²SCAN, from the harmonic vibrations at Γ and the Born charges", "program": "dft", "known_error": "In our tests of r²SCAN on 200 measured infrared and Raman lines of 41 crystals, half of the frequencies were within 1.6% and nine in ten within 7%, soft ones worst, but no intensity was compared with a measurement."}, "notes": ["By symmetry, the optical modes are 9A + 9E, seen in both Raman and infrared spectra.", "Only a few kinds of bond are examined in naming a mode's motion, so it may also stretch others.", "The lines are at their harmonic, transverse frequencies. Stability away from Γ wasn't calculated. Intensities are areas, averaged over directions and for a mole of the formula as it's written. A relative one has the largest as 100. Brackets give the direction of the field that is absorbed. Only the main shares of the kinetic energy are given.", "The values leave out spin–orbit coupling.", "The remaining notes are on the crystal's structure and ground state.", "The gap of an oxide of Zn, Cd, In or tetravalent Sn in r²SCAN is often half the real one."], "values": {"infrared_active_lines": 18, "strongest_line_cm-1": 441, "its_intensity_km_per_mol": 2435, "total_intensity_km_per_mol": 6690, "highest_polar_longitudinal_frequency_cm-1": 651, "lines": [{"frequency_cm-1": 113, "symmetry": "A (∥ c)", "relative_intensity": 3, "raman_active": true, "kinetic_energy": "Zn 50%, In 33%"}, {"frequency_cm-1": 157, "symmetry": "A (∥ c)", "relative_intensity": 0, "raman_active": true, "kinetic_energy": "In 50%, Zn 30%, Sn 18%"}, {"frequency_cm-1": 168, "symmetry": "E (⊥ c)", "relative_intensity": 1, "raman_active": true, "kinetic_energy": "In 47%, Zn 42%"}, {"frequency_cm-1": 181, "symmetry": "E (⊥ c)", "relative_intensity": 0, "raman_active": true, "kinetic_energy": "In 44%, Zn 31%, Sn 22%"}, {"frequency_cm-1": 212, "symmetry": "A (∥ c)", "relative_intensity": 23, "raman_active": true, "kinetic_energy": "In 55%, O 32%"}, {"frequency_cm-1": 221, "symmetry": "E (⊥ c)", "relative_intensity": 6, "raman_active": true, "kinetic_energy": "In 43%, Sn 26%, O 25%"}, {"frequency_cm-1": 272, "symmetry": "E (⊥ c)", "relative_intensity": 5, "raman_active": true, "kinetic_energy": "O 78%"}, {"frequency_cm-1": 301, "symmetry": "A (∥ c)", "relative_intensity": 27, "raman_active": true, "kinetic_energy": "O 51%, Sn 32%"}, {"frequency_cm-1": 315, "symmetry": "E (⊥ c)", "relative_intensity": 47, "raman_active": true, "kinetic_energy": "O 90%"}, {"frequency_cm-1": 391, "symmetry": "E (⊥ c)", "relative_intensity": 13, "raman_active": true, "kinetic_energy": "O 95%"}, {"frequency_cm-1": 394, "symmetry": "A (∥ c)", "relative_intensity": 0, "raman_active": true, "kinetic_energy": "O 99%"}, {"frequency_cm-1": 441, "symmetry": "E (⊥ c)", "relative_intensity": 100, "raman_active": true, "kinetic_energy": "O 89%", "motion": "stretches Sn–O and Zn–O"}, {"frequency_cm-1": 475, "symmetry": "A (∥ c)", "relative_intensity": 22, "raman_active": true, "kinetic_energy": "O 97%"}, {"frequency_cm-1": 500, "symmetry": "E (⊥ c)", "relative_intensity": 7, "raman_active": true, "kinetic_energy": "O 97%"}, {"frequency_cm-1": 515, "symmetry": "A (∥ c)", "relative_intensity": 9, "raman_active": true, "kinetic_energy": "O 96%", "motion": "stretches Sn–O and Zn–O"}, {"frequency_cm-1": 573, "symmetry": "A (∥ c)", "relative_intensity": 0, "raman_active": true, "kinetic_energy": "O 100%"}, {"frequency_cm-1": 606, "symmetry": "E (⊥ c)", "relative_intensity": 6, "raman_active": true, "kinetic_energy": "O 97%", "motion": "stretches Sn–O"}, {"frequency_cm-1": 635, "symmetry": "A (∥ c)", "relative_intensity": 2, "raman_active": true, "kinetic_energy": "O 99%", "motion": "stretches Sn–O"}]}, "structure": {"cell": {"a": 5.398, "c": 14.326}, "sites": [["Zn", "3a", 0, 0, 0], ["In", "3a", 0, 0, 0.2199], ["In", "3a", 0, 0, 0.7235], ["Sn", "3a", 0, 0, 0.5121], ["O", "9b", 0.012, 0.7118, 0.6112], ["O", "9b", 0.0198, 0.3137, 0.1135]], "relaxed_in": "r²SCAN", "starting_structure": "a calculated one from the Alexandria database"}, "ground_state": {"method": "r²SCAN", "program": "dft", "energy_above_hull_meV_per_atom": 40, "magnetic_order": "none"}, "notes_on_the_results": {"notes": ["The Born charges, as means over directions and each element's atoms, are 2.47 for Zn, 3.36 for In, 3.97 for Sn and −2.19 for O. A line's dipole needn't follow from the mean Born charges, since their principal values run from −2.72 to −1.64 for O."]}, "run_times": {"this_property": ["r²SCAN DFPT Γ-point phonons, permittivity and Born charges with their ground state (10 atoms, 5×5×5 k-mesh, further k-points of its own for the field's response): 35 s on 16 vCPUs (AMD EPYC)."]}}